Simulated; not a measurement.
{"formula": "RaPb2P2", "space_group": "R-3m", "property": "refractive index and optical absorption", "method": {"name": "r²SCAN+rVV10 by independent particles, moved to HSE06's gap, without excitons, local fields, phonons or spin–orbit coupling", "program": "dft", "known_error": "In our test on PbTe, whose gap spin–orbit coupling nearly closes, this method falsely made it a solar cell of 28% efficiency."}, "notes": ["Local fields would lower the index and the absorption most for light polarised perpendicular to its layers. In our tests on four layered semiconductors, that index less the one within the layers was 0.2 to 0.6 too high, so a large birefringence may be half the real one, and a small one many times too small or of the wrong sign. If p, d or f levels of Pb form a band edge, spin–orbit coupling mixes them, which can brighten a weak or forbidden transition, though not one that parity forbids, and can shrink the spread between polarisations.", "The remaining notes are on the crystal's structure and ground state.", "Nearly all the compounds of Ra from which the hull is built are copies of like elements' compounds, so a missing competing phase is likelier than usual.", "The ground state's two gaps alone don't show whether spin–orbit coupling has inverted the bands.", "Without spin–orbit coupling, the gap in r²SCAN+rVV10 of a compound of Pb, Bi or Po can be far wider than the real one, as it is in PbTe and Bi₂Te₃.", "With spin–orbit coupling a gap in r²SCAN+rVV10 is usually too narrow, unless the bands are inverted, so it needn't be nearer the real one than the gap without."], "caution": "Some of these results are doubtful; see the notes after them.", "values": {"refractive_index_at_long_wavelengths": 3.76, "electronic_permittivity": 14.1, "refractive_index_at_589_nm": 4.45, "refractive_index_at_589_nm_by_polarisation": {"across c": 4.77, "along c": 3.74}, "birefringence_at_long_wavelengths": 0.218, "birefringence_at_589_nm": 1.029, "abbe_number": null, "onset_of_direct_absorption_at_1_per_μm_eV": 0.91, "onset_above_band_gap_eV": 0.5, "onset_of_direct_absorption_at_10_per_μm_eV": 1.62, "direct_absorption_at_589_nm_per_μm": 17, "efficiency_of_an_ideal_solar_cell_0.5_μm_thick_by_direct_absorption_percent": 7.9}, "structure": {"cell": {"a": 4.289, "c": 29.086}, "sites": [["Ra", "3a", 0, 0, 0], ["Pb", "6c", 0, 0, 0.2131], ["P", "6c", 0, 0, 0.4075]], "relaxed_in": "r²SCAN+rVV10", "starting_structure": "a guess, made by putting other elements into another crystal's structure, with its cell estimated from like compounds, by learned potentials and a fit to DFT's volumes"}, "ground_state": {"method": "r²SCAN+rVV10", "program": "dft", "energy_above_hull_meV_per_atom": 0, "magnetic_order": "none"}, "notes_on_the_results": {"notes": ["Spin–orbit coupling takes much of HSE06's gap, so this spectrum, which lacks it, may be far from the real one.", "Every transition is moved up by 0.17 eV, which makes the least direct gap 0.41 eV, as in HSE06. That is also its band gap.", "The transition across r²SCAN+rVV10's least direct gap, at Γ, is weak: its Kane energy 2|p|²/m is 0.28 eV, as a mean over polarisations (0.00 across c and 0.84 along c). The first transition at that point whose mean Kane energy is 1 eV or more lies 1.20 eV higher.", "Direct absorption that is under 1 per μm, but can still matter in a thick piece, begins at the least direct gap of 0.41 eV.", "Some polarisation reaches 1 per μm at 0.88 eV, and at 0.98 eV all of them do, a spread of 0.10 eV. By axis, it is first reached at 0.88 eV across c and 0.98 eV along c.", "Up to 7 eV, the mean ε₂, smoothed by 0.1 eV, has a peak of 24 at 3.7 eV.", "Light of 589 nm lies above the direct gap, so the index there is the real part of a complex one, which we haven't tested and which can change fast with the wavelength. The mean index rises by 0.7380 from 656 to 486 nm, for an Abbe number of 4.7, which doesn't count, since the crystal absorbs at or near those wavelengths.", "Sunlight (AM1.5G) offers 66.9 mA/cm² above the band gap of 0.41 eV, of which a film 500 nm thick on a mirror, with no reflection at its front, absorbs 54.2. With only the radiative loss of a perfect absorber with that gap, a film's efficiency would be 7.9%.", "Spin–orbit coupling, which is left out, narrows the least direct gap by 0.21 eV, and may move the onsets by as much. A solar cell's efficiency could be far from this one.", "Spin–orbit coupling may invert these bands, which would make this spectrum's edge false.", "The onsets share the error of HSE06's gap. In our tests on 27 semiconductors to which it gave under 1 eV, HSE06 missed the measured gap by 0.2 eV on average."]}, "run_times": {"this_property": ["HSE06 single point with band energies, 2 runs (5 atoms, 100 k-points): 17 s (bands at 3 k-points) and 18 s (bands at 2 k-points) on 16 vCPUs.", "r²SCAN+rVV10 single point with independent-particle optics, 2 runs (5 atoms, 256 k-points): 12 s (1 k-point for the optics, 13 empty bands) and 2.9 min (33 empty bands, k·p interpolation between the k-points) on 4 vCPUs (AMD EPYC).", "Together these used 22 vCPU-minutes."]}}